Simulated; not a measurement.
{"formula": "LiFeW2O8", "space_group": "C2/c", "property": "magnetic ordering temperature, exchange couplings and magnons", "method": {"name": "r²SCAN+U (U = 2.5 eV on Fe and 3 eV on W) fit to collinear orders' energies, with a classical Monte Carlo", "program": "The DFT code and UppASD 6.0.2", "known_error": "On oxides and fluorides with a U it was mostly too low, and came within a quarter of the measured ordering temperature for 7 of 9 in our first test but only 1 of 11 in a second, where it gave 0.1 to 2 times the measured one, and it was far too high for a ferromagnetic iodide."}, "notes": ["These values belong to the calculated collinear order, which may well not be the real one, and another order would have others.", "The couplings are from the energies of collinear orders, with the relaxed crystal held. 16 runs were made, in cells of up to 48 atoms. The k-meshes have 24 to 45 points.", "The model leaves out anisotropy, which can hold a collinear order against a small gain.", "The Curie–Weiss temperature is much rougher than an ordering temperature, and can have the wrong sign where couplings compete.", "A coupling's neighbours are the number of such pairs that an atom of its first site has, on average.", "With the same couplings, quantum spins S would have mean-field and Curie–Weiss temperatures (S + 1)/S times as large as these classical ones.", "With a U the couplings and magnons may still be too strong. Classical spins order too low, which can hide that in the temperature.", "The values leave out spin–orbit coupling.", "The remaining notes are on the crystal's structure and ground state.", "In our tests on oxides, the gap in r²SCAN with a U missed measured ones by 0.5 eV on average, and was about as often too wide as too narrow.", "r²SCAN+U can choose the wrong magnetic order, or give one to a crystal that really has none."], "caution": "Some of these results are doubtful; see the notes after them.", "values": {"neel_temperature_K": null, "mean_field_temperature_K": null, "curie_weiss_temperature_K": -49, "model_keeps_the_order": false, "magnon_bandwidth_meV": null, "mean_spins_with_what_they_induce_μB": {"Fe": 5.0}, "chief_couplings": [{"pair": "Fe–Fe", "distance_Å": 4.53, "neighbours": 2, "spins": "half opposed", "J_meV": -0.13}, {"pair": "Fe–Fe", "distance_Å": 4.9, "neighbours": 2, "spins": "opposed", "J_meV": -1.81}, {"pair": "Fe–Fe", "distance_Å": 5.57, "neighbours": 2, "spins": "opposed", "J_meV": -2.12}, {"pair": "Fe–Fe", "distance_Å": 5.61, "neighbours": 2, "spins": "parallel", "J_meV": -1.0}, {"pair": "Fe–Fe", "distance_Å": 7.37, "neighbours": 4, "spins": "half opposed", "J_meV": -0.57}, {"pair": "Fe–Fe", "distance_Å": 8.83, "neighbours": 4, "spins": "half opposed", "J_meV": -0.06}]}, "measured": ["The measured magnetic order is antiferromagnetic, in a cycloidal pattern, at 5 K, by neutron diffraction, on a powder (Liu et al., arXiv:1705.00476, 2017).", "The measured Weiss temperature is −69.5 K, from the magnetic susceptibility, on a polycrystal (Liu et al., arXiv:1705.00476, 2017).", "A real order can be non-collinear, or repeat over a longer distance than any of the few arrangements that are calculated.", "A measured Weiss temperature is the intercept of a fit, and depends on the range that is fitted and on the crystal field as well as on the exchange.", "Measured: Curie-Weiss temperature -69.5 K (from the magnetic susceptibility, on a polycrystal)."], "structure": {"cell": {"a": 9.303, "b": 11.442, "c": 4.901, "beta": 90.59}, "sites": [["Li", "4e", 0, 0.1585, 0.25], ["Fe", "4e", 0, 0.6666, 0.25], ["W", "8f", 0.2469, 0.0915, 0.745], ["O", "8f", 0.1203, 0.3184, 0.088], ["O", "8f", 0.122, 0.1937, 0.6051], ["O", "8f", 0.137, 0.4408, 0.574], ["O", "8f", 0.1456, 0.0485, 0.0558]], "relaxed_in": "r²SCAN+U (U = 2.5 eV on Fe and 3 eV on W)", "starting_structure": "a measured one from the Crystallography Open Database"}, "ground_state": {"method": "r²SCAN+U", "program": "dft", "energy_above_hull_meV_per_atom": 0, "magnetic_order": "antiferromagnetic"}, "notes_on_the_results": {"notes": ["They are fitted to E = −Σ J e·e over pairs of unit vectors, so a positive J favours parallel spins. There are 7 couplings, out to 8.8 Å, which take in those of longer bonds. Of the couplings, 1 is too small to tell from none, and taken as none. The fit has no separate term for one bond within that reach, at 8.28 Å, so its coupling is either missing or taken in by others. The fit misses the energies by 0.03 meV per spin, where those energies span 9.3 meV per spin.", "All of one atom's couplings add up to: Fe +5.86 meV. In such a sum each counts as positive where it favours this order. In the model, parallel spins lie 9.2 meV per spin above this order, with the structure held.", "Cooled in UppASD, the model ends in a spiral or canted state, 0.81 meV per spin below this order. That gain is 21.6% of the cooled state's energy. In that state the Fe–Fe pairs at 5.61 Å that are parallel in this order have a mean cosine of +0.08, and the Fe–Fe pairs at 7.37 Å that are parallel in this order have a mean cosine of −0.90.", "In a classical Monte Carlo (UppASD) the cooled state orders at 17 K, against 29 K in mean field. Since that state isn't the collinear order that was calculated, neither of its temperatures is given as a value."]}, "run_times": {"this_property": ["r²SCAN+U single point, 16 runs (spin-polarised): from 7 s (24 atoms, 45 k-points) to 29 s (48 atoms, 3×3×3 k-mesh) on 16 vCPUs (AMD EPYC), summing to 5.2 min.", "UppASD, classical Heisenberg Monte Carlo temperature scan with the model's ground state (4 spins and 32 couplings per cell, supercells of some thousands of spins): 2.0 min on 16 vCPUs (AMD EPYC).", "Together these used 1.9 vCPU-hours."]}}